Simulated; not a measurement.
{"formula": "KUSiO5(OH)", "space_group": "P2_1", "property": "band gap", "method": {"name": "HSE06, without phonons or spin–orbit coupling, but for the values that name the coupling", "program": "dft", "known_error": ""}, "notes": ["The change that spin–orbit coupling makes to the gap is from HSE06 made self-consistent with it.", "Coordinates of k are in the reciprocal axes of the conventional cell."], "values": {"band_gap_eV": 4.21, "gap_type": "direct", "valence_top_at": "zone-boundary point k = (0.5, 0, −0.5)", "conduction_bottom_at": "zone-boundary point k = (0.5, 0, −0.5)", "least_direct_gap_eV": 4.21, "band_gap_with_spin_orbit_eV": 3.94, "least_direct_gap_with_spin_orbit_eV": 3.94}, "structure": {"cell": {"a": 6.609, "b": 7.063, "c": 6.604, "beta": 104.58}, "sites": [["K", "2a", 0.2231, 0, 0.0626], ["U", "2a", 0.1409, 0.6579, 0.5285], ["H", "2a", 0.382, 0.6206, 0.1303], ["Si", "2a", 0.3557, 0.1608, 0.5769], ["O", "2a", 0.1076, 0.6588, 0.2457], ["O", "2a", 0.1578, 0.6611, 0.8074], ["O", "2a", 0.1918, 0.9833, 0.5296], ["O", "2a", 0.1892, 0.3345, 0.5325], ["O", "2a", 0.4767, 0.1687, 0.8278], ["O", "2a", 0.4868, 0.6564, 0.5726]], "relaxed_in": "r²SCAN", "starting_structure": "a calculated one from the Alexandria database"}, "ground_state": {"method": "r²SCAN", "program": "dft", "energy_above_hull_meV_per_atom": 0, "band_gap_eV": 2.55, "band_gap_with_spin_orbit_eV": 2.15, "magnetic_order": "none"}, "notes_on_the_results": {"notes": ["The conduction bands are as low at Γ, to within 0.01 eV.", "A uranyl group also absorbs light from about 2.5 eV (Skrodzki et al., 2018, Sci. Rep. 8, 11629), by an excitation within the group, which a band gap leaves out."]}, "run_times": {"this_property": ["HSE06 single point with band energies, 2 runs (20 atoms): 42 s (12 k-points, bands at 3 k-points) and 2.3 min (36 k-points, bands at 6 k-points) on 16 vCPUs.", "HSE06+SOC single point with band energies (20 atoms, 12 k-points, bands at 3 k-points): 4.7 min on 16 vCPUs (Intel Xeon).", "Together these used 2.0 vCPU-hours."]}}